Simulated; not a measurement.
{"material": "amorphous Al₀.₉B₀.₁O₁.₅ on 4H-SiC", "family": "amorphous insulators on GaN and silicon carbide", "design": {"channel": "4H-SiC", "host": "Al", "guest": "B", "share": 0.1, "nitrogen": 0}, "what": "one periodic stack of amorphous Al₀.₉B₀.₁O₁.₅ and 4H-SiC(0001), with two interfaces", "formula": "Al43B5C120H24O84Si120", "method": "Quenched from the melt with the learned potential PET-MAD, and partly relaxed in r²SCAN with the channel's inner planes held. The barriers use this stack's line-up, HSE06 edges for the channel, and dielectric-dependent PBE0 edges for the vibrating glass. The channel is two mirrored halves, whose backs are capped with hydrogen and face each other across a gap.", "check_against_measurements": {"summary": "Barriers for holes were compared with 18 photoemission values from three groups, mostly of simple oxides on GaN. A change of insulator within one group's values was 0.63 eV off, against 1.03 eV for predicting no change, but among the metal oxides alone it was hardly better than predicting no change. Barriers for electrons failed the same check (1.6 eV off, no better than no change), and oxynitrides, the interface's own dipole and the other properties are unchecked.", "properties": {"barrier for holes": {"bar": "missed, with an error in a change of 0.63 eV, where 0.5 was allowed and predicting no change gives 1.03", "least_change_taken_as_resolved": "0.65 eV"}}, "failed": {"barrier for electrons": "an error in a change of 1.63 eV, against a bar of 0.50 and 1.60 for predicting no change"}}, "known_limit": "Against 12 measured cases on GaN and SiC, ten of this method's conduction edges were within about 0.8 eV, as often high as low. MgO's was about 3 eV too low, and that of an oxide of Al and Ti 1.5 eV too high. So a change in the barrier for electrons between insulators was no better than predicting none.", "caveats": ["By our own rule, a cell is partly crystallised if its cations' strongest Bragg peak is over half a perfect crystal's. Glassy ones have 0.15 to 0.4 of it, and some lie between.", "The hybrid's gaps of these glasses can miss those of real films by about 2 eV either way. Silica's is 9.9 eV against a measured 8.9 (Afanas'ev and Stesmans, 2000), and MgO's barriers on GaN are 2.3 eV for holes and 0.1 for electrons, against a measured 1.2 and 2.8 (Supardan and colleagues, 2019)."], "against_photoemission": "This very pair wasn't compared. In the check's Al₂O₃ on 4H-SiC, the insulator's conduction edge over the channel's valence edge is 0.82 eV below one group's measured value, and the barrier for holes is 0.71 eV above one group's measured value. This design may miss by another amount.", "quench_ps": 13.8, "partly_crystallised": false, "strongest_bragg_peak_of_the_cations": 0.289, "barriers_ev": {"electrons": 1.533, "holes": 2.701}, "r2scan_gap_at_one_k_point_ev": 1.939, "largest_force_left_ev_angstrom": 0.04, "structure_from_learned_potential": {"lattice_angstrom": [[9.228, 5.328, 0.0], [-9.228, 5.328, 0.0], [0.0, 0.0, 45.497]], "sites_fractional": [["Si", 0.9934, 0.4988, 0.602], ["Si", 0.1639, 0.8301, 0.6032], ["Si", 0.0044, 0.0056, 0.6044], ["Si", 0.1708, 0.3409, 0.6025], ["Si", 0.3289, 0.662, 0.602], ["Si", 0.3342, 0.1749, 0.6032], ["Si", 0.5011, 0.5063, 0.601], ["Si", 0.6665, 0.8367, 0.6039], ["Si", 0.499, 0.9984, 0.605], ["Si", 0.6627, 0.3345, 0.5999], ["Si", 0.8306, 0.6687, 0.6019], ["Si", 0.8303, 0.1692, 0.6037], ["C", 0.1628, 0.6645, 0.5886], ["C", 0.3327, 0.003, 0.5914], ["C", 0.1682, 0.172, 0.5893], ["C", 0.3335, 0.5016, 0.5871], ["C", 0.4966, 0.8325, 0.5895], ["C", 0.4982, 0.3359, 0.5877], ["C", 0.6671, 0.6722, 0.5883], ["C", 0.8354, 0.0045, 0.5902], ["C", 0.6641, 0.166, 0.5889], ["C", 0.8301, 0.5007, 0.5874], ["C", 0.0007, 0.8368, 0.5893], ["C", 0.9987, 0.3338, 0.5899], ["Si", 0.1658, 0.6662, 0.5471], ["Si", 0.3334, 0.0005, 0.5481], ["Si", 0.167, 0.1676, 0.5474], ["Si", 0.3334, 0.5003, 0.5464], ["Si", 0.4993, 0.8331, 0.5477], ["Si", 0.4992, 0.3334, 0.5465], ["Si", 0.6668, 0.6682, 0.547], ["Si", 0.8339, 0.0009, 0.5479], ["Si", 0.6662, 0.1658, 0.5472], ["Si", 0.8329, 0.5003, 0.5465], ["Si", 0.0002, 0.8343, 0.5476], ["Si", 0.9995, 0.3329, 0.5474], ["C", 0.1667, 0.5, 0.5333], ["C", 0.3333, 0.8333, 0.5333], ["C", 0.1667, 1.0, 0.5333], ["C", 0.3333, 0.3333, 0.5333], ["C", 0.5, 0.6667, 0.5333], ["C", 0.5, 0.1667, 0.5333], ["C", 0.6667, 0.5, 0.5333], ["C", 0.8333, 0.8333, 0.5333], ["C", 0.6667, 1.0, 0.5333], ["C", 0.8333, 0.3333, 0.5333], ["C", 0.0, 0.6667, 0.5333], ["C", 0.0, 0.1667, 0.5333], ["Si", 0.1667, 0.5, 0.4917], ["Si", 0.3333, 0.8333, 0.4917], ["Si", 0.1667, 1.0, 0.4917], ["Si", 0.3333, 0.3333, 0.4917], ["Si", 0.5, 0.6667, 0.4917], ["Si", 0.5, 0.1667, 0.4917], ["Si", 0.6667, 0.5, 0.4917], ["Si", 0.8333, 0.8333, 0.4917], ["Si", 0.6667, 1.0, 0.4917], ["Si", 0.8333, 0.3333, 0.4917], ["Si", 0.0, 0.6667, 0.4917], ["Si", 0.0, 0.1667, 0.4917], ["C", 0.1667, 0.6667, 0.4778], ["C", 0.3333, 0.0, 0.4778], ["C", 0.1667, 0.1667, 0.4778], ["C", 0.3333, 0.5, 0.4778], ["C", 0.5, 0.8333, 0.4778], ["C", 0.5, 0.3333, 0.4778], ["C", 0.6667, 0.6667, 0.4778], ["C", 0.8333, 0.0, 0.4778], ["C", 0.6667, 0.1667, 0.4778], ["C", 0.8333, 0.5, 0.4778], ["C", 0.0, 0.8333, 0.4778], ["C", 0.0, 0.3333, 0.4778], ["Si", 0.1667, 0.6667, 0.4363], ["Si", 0.3333, 0.0, 0.4363], ["Si", 0.1667, 0.1667, 0.4363], ["Si", 0.3333, 0.5, 0.4363], ["Si", 0.5, 0.8333, 0.4363], ["Si", 0.5, 0.3333, 0.4363], ["Si", 0.6667, 0.6667, 0.4363], ["Si", 0.8333, 0.0, 0.4363], ["Si", 0.6667, 0.1667, 0.4363], ["Si", 0.8333, 0.5, 0.4363], ["Si", 0.0, 0.8333, 0.4363], ["Si", 0.0, 0.3333, 0.4363], ["C", 1.0, 0.5, 0.4226], ["C", 0.1667, 0.8333, 0.4226], ["C", 0.0, 0.0, 0.4226], ["C", 0.1667, 0.3333, 0.4226], ["C", 0.3333, 0.6667, 0.4226], ["C", 0.3333, 0.1667, 0.4226], ["C", 0.5, 0.5, 0.4226], ["C", 0.6667, 0.8333, 0.4226], ["C", 0.5, 1.0, 0.4226], ["C", 0.6667, 0.3333, 0.4226], ["C", 0.8333, 0.6667, 0.4226], ["C", 0.8333, 0.1667, 0.4226], ["Si", 1.0, 0.5, 0.381], ["Si", 0.1667, 0.8333, 0.381], ["Si", 0.0, 0.0, 0.381], ["Si", 0.1667, 0.3333, 0.381], ["Si", 0.3333, 0.6667, 0.381], ["Si", 0.3333, 0.1667, 0.381], ["Si", 0.5, 0.5, 0.381], ["Si", 0.6667, 0.8333, 0.381], ["Si", 0.5, 1.0, 0.381], ["Si", 0.6667, 0.3333, 0.381], ["Si", 0.8333, 0.6667, 0.381], ["Si", 0.8333, 0.1667, 0.381], ["C", 0.1667, 0.6667, 0.3671], ["C", 0.3333, 0.0, 0.3671], ["C", 0.1667, 0.1667, 0.3671], ["C", 0.3333, 0.5, 0.3671], ["C", 0.5, 0.8333, 0.3671], ["C", 0.5, 0.3333, 0.3671], ["C", 0.6667, 0.6667, 0.3671], ["C", 0.8333, 0.0, 0.3671], ["C", 0.6667, 0.1667, 0.3671], ["C", 0.8333, 0.5, 0.3671], ["C", 0.0, 0.8333, 0.3671], ["C", 0.0, 0.3333, 0.3671], ["H", 0.1667, 0.6667, 0.3436], ["H", 0.3333, 0.0, 0.3436], ["H", 0.1667, 0.1667, 0.3436], ["H", 0.3333, 0.5, 0.3436], ["H", 0.5, 0.8333, 0.3436], ["H", 0.5, 0.3333, 0.3436], ["H", 0.6667, 0.6667, 0.3436], ["H", 0.8333, 0.0, 0.3436], ["H", 0.6667, 0.1667, 0.3436], ["H", 0.8333, 0.5, 0.3436], ["H", 0.0, 0.8333, 0.3436], ["H", 0.0, 0.3333, 0.3436], ["Si", 0.9999, 0.4996, 0.0009], ["Si", 0.1629, 0.8309, 0.9987], ["Si", 0.008, 0.01, 0.9974], ["Si", 0.1653, 0.3364, 0.003], ["Si", 0.3331, 0.6693, 0.0006], ["Si", 0.3323, 0.1748, 0.0003], ["Si", 0.5019, 0.5022, 0.0008], ["Si", 0.6665, 0.8296, 0.0003], ["Si", 0.5047, 0.0001, 0.9994], ["Si", 0.6582, 0.3283, 0.9991], ["Si", 0.8338, 0.6681, 0.0003], ["Si", 0.8318, 0.1693, 0.0018], ["C", 0.1649, 0.6665, 0.0141], ["C", 0.3341, 0.0017, 0.0107], ["C", 0.1671, 0.1698, 0.0152], ["C", 0.3358, 0.5033, 0.014], ["C", 0.5022, 0.8352, 0.0143], ["C", 0.5004, 0.3358, 0.0145], ["C", 0.6686, 0.6668, 0.0144], ["C", 0.8345, 0.0008, 0.012], ["C", 0.6641, 0.1672, 0.0142], ["C", 0.8304, 0.4979, 0.0124], ["C", 0.9997, 0.8371, 0.0127], ["C", 0.9977, 0.3349, 0.0154], ["Si", 0.1662, 0.6666, 0.0554], ["Si", 0.3333, 0.0, 0.0544], ["Si", 0.1666, 0.1666, 0.0559], ["Si", 0.3342, 0.5007, 0.0556], ["Si", 0.5006, 0.834, 0.0555], ["Si", 0.5002, 0.3338, 0.0557], ["Si", 0.6673, 0.6668, 0.0558], ["Si", 0.8339, 0.9999, 0.0547], ["Si", 0.6657, 0.1667, 0.0556], ["Si", 0.8325, 0.4994, 0.055], ["Si", 1.0, 0.8345, 0.0547], ["Si", 0.9995, 0.3338, 0.0563], ["C", 0.1667, 0.5, 0.0691], ["C", 0.3333, 0.8333, 0.0691], ["C", 0.1667, 1.0, 0.0691], ["C", 0.3333, 0.3333, 0.0691], ["C", 0.5, 0.6667, 0.0691], ["C", 0.5, 0.1667, 0.0691], ["C", 0.6667, 0.5, 0.0691], ["C", 0.8333, 0.8333, 0.0691], ["C", 0.6667, 1.0, 0.0691], ["C", 0.8333, 0.3333, 0.0691], ["C", 0.0, 0.6667, 0.0691], ["C", 0.0, 0.1667, 0.0691], ["Si", 0.1667, 0.5, 0.1107], ["Si", 0.3333, 0.8333, 0.1107], ["Si", 0.1667, 1.0, 0.1107], ["Si", 0.3333, 0.3333, 0.1107], ["Si", 0.5, 0.6667, 0.1107], ["Si", 0.5, 0.1667, 0.1107], ["Si", 0.6667, 0.5, 0.1107], ["Si", 0.8333, 0.8333, 0.1107], ["Si", 0.6667, 1.0, 0.1107], ["Si", 0.8333, 0.3333, 0.1107], ["Si", 0.0, 0.6667, 0.1107], ["Si", 0.0, 0.1667, 0.1107], ["C", 0.1667, 0.6667, 0.1245], ["C", 0.3333, 0.0, 0.1245], ["C", 0.1667, 0.1667, 0.1245], ["C", 0.3333, 0.5, 0.1245], ["C", 0.5, 0.8333, 0.1245], ["C", 0.5, 0.3333, 0.1245], ["C", 0.6667, 0.6667, 0.1245], ["C", 0.8333, 0.0, 0.1245], ["C", 0.6667, 0.1667, 0.1245], ["C", 0.8333, 0.5, 0.1245], ["C", 0.0, 0.8333, 0.1245], ["C", 0.0, 0.3333, 0.1245], ["Si", 0.1667, 0.6667, 0.166], ["Si", 0.3333, 0.0, 0.166], ["Si", 0.1667, 0.1667, 0.166], ["Si", 0.3333, 0.5, 0.166], ["Si", 0.5, 0.8333, 0.166], ["Si", 0.5, 0.3333, 0.166], ["Si", 0.6667, 0.6667, 0.166], ["Si", 0.8333, 0.0, 0.166], ["Si", 0.6667, 0.1667, 0.166], ["Si", 0.8333, 0.5, 0.166], ["Si", 0.0, 0.8333, 0.166], ["Si", 0.0, 0.3333, 0.166], ["C", 1.0, 0.5, 0.1797], ["C", 0.1667, 0.8333, 0.1797], ["C", 0.0, 0.0, 0.1797], ["C", 0.1667, 0.3333, 0.1797], ["C", 0.3333, 0.6667, 0.1797], ["C", 0.3333, 0.1667, 0.1797], ["C", 0.5, 0.5, 0.1797], ["C", 0.6667, 0.8333, 0.1797], ["C", 0.5, 1.0, 0.1797], ["C", 0.6667, 0.3333, 0.1797], ["C", 0.8333, 0.6667, 0.1797], ["C", 0.8333, 0.1667, 0.1797], ["Si", 1.0, 0.5, 0.2214], ["Si", 0.1667, 0.8333, 0.2214], ["Si", 0.0, 0.0, 0.2214], ["Si", 0.1667, 0.3333, 0.2214], ["Si", 0.3333, 0.6667, 0.2214], ["Si", 0.3333, 0.1667, 0.2214], ["Si", 0.5, 0.5, 0.2214], ["Si", 0.6667, 0.8333, 0.2214], ["Si", 0.5, 1.0, 0.2214], ["Si", 0.6667, 0.3333, 0.2214], ["Si", 0.8333, 0.6667, 0.2214], ["Si", 0.8333, 0.1667, 0.2214], ["C", 0.1667, 0.6667, 0.2352], ["C", 0.3333, 0.0, 0.2352], ["C", 0.1667, 0.1667, 0.2352], ["C", 0.3333, 0.5, 0.2352], ["C", 0.5, 0.8333, 0.2352], ["C", 0.5, 0.3333, 0.2352], ["C", 0.6667, 0.6667, 0.2352], ["C", 0.8333, 0.0, 0.2352], ["C", 0.6667, 0.1667, 0.2352], ["C", 0.8333, 0.5, 0.2352], ["C", 0.0, 0.8333, 0.2352], ["C", 0.0, 0.3333, 0.2352], ["H", 0.1667, 0.6667, 0.2587], ["H", 0.3333, 0.0, 0.2587], ["H", 0.1667, 0.1667, 0.2587], ["H", 0.3333, 0.5, 0.2587], ["H", 0.5, 0.8333, 0.2587], ["H", 0.5, 0.3333, 0.2587], ["H", 0.6667, 0.6667, 0.2587], ["H", 0.8333, 0.0, 0.2587], ["H", 0.6667, 0.1667, 0.2587], ["H", 0.8333, 0.5, 0.2587], ["H", 0.0, 0.8333, 0.2587], ["H", 0.0, 0.3333, 0.2587], ["O", 0.8832, 0.9072, 0.8715], ["O", 0.1758, 0.4463, 0.8162], ["O", 0.8281, 0.6422, 0.8731], ["O", 0.6719, 0.2155, 0.6896], ["Al", 0.2042, 0.8454, 0.6753], ["O", 0.8075, 0.1748, 0.6412], ["Al", 0.0015, 0.4933, 0.7435], ["O", 0.2348, 0.0198, 0.6852], ["O", 0.7603, 0.3743, 0.8759], ["O", 0.522, 0.5065, 0.9644], ["Al", 0.7099, 0.1458, 0.8334], ["O", 0.1082, 0.1578, 0.873], ["Al", 0.1789, 0.0534, 0.7213], ["O", 0.5012, 0.502, 0.6365], ["B", 0.8299, 0.9099, 0.9004], ["O", 0.9432, 0.732, 0.7958], ["O", 0.3103, 0.6288, 0.6376], ["O", 0.6047, 0.5547, 0.8488], ["Al", 0.3476, 0.033, 0.8195], ["Al", 0.6621, 0.992, 0.6579], ["O", 0.3758, 0.9111, 0.8753], ["O", 0.5905, 0.1527, 0.9048], ["O", 0.1901, 0.3644, 0.6389], ["O", 0.8343, 0.4726, 0.6827], ["O", 0.1378, 0.8038, 0.9636], ["O", 0.037, 0.606, 0.8418], ["B", 0.9302, 0.8353, 0.8099], ["O", 0.9837, 0.642, 0.9099], ["Al", 0.4762, 0.3479, 0.94], ["O", 0.0242, 0.5219, 0.7822], ["Al", 0.4806, 0.1023, 0.7522], ["O", 0.0387, 0.0434, 0.9625], ["Al", 0.9347, 0.6191, 0.6589], ["O", 0.3031, 0.9788, 0.7375], ["O", 0.699, 0.0158, 0.8068], ["Al", 0.4571, 0.1068, 0.8733], ["O", 0.6362, 0.0846, 0.75], ["O", 0.2776, 0.7547, 0.6971], ["O", 0.8271, 0.289, 0.9191], ["O", 0.7889, 0.802, 0.8189], ["O", 0.1353, 0.1804, 0.6975], ["Al", 0.648, 0.4613, 0.8784], ["O", 0.5074, 0.6816, 0.7983], ["O", 0.8978, 0.1233, 0.7298], ["O", 0.3437, 0.6887, 0.9655], ["O", 0.5293, 0.1057, 0.837], ["O", 0.3009, 0.506, 0.6814], ["Al", 0.3113, 0.5981, 0.7136], ["O", 0.8519, 0.3188, 0.8226], ["Al", 0.4557, 0.5046, 0.8232], ["Al", 0.9932, 0.6564, 0.947], ["Al", 0.9189, 0.7302, 0.7192], ["O", 0.512, 0.995, 0.6409], ["O", 0.6458, 0.7974, 0.9643], ["Al", 0.01, 0.365, 0.7996], ["O", 0.5623, 0.4219, 0.6906], ["O", 0.0578, 0.6821, 0.7381], ["Al", 0.2476, 0.7956, 0.7334], ["O", 0.5383, 0.9988, 0.9623], ["Al", 0.3941, 0.275, 0.7675], ["O", 0.3994, 0.12, 0.7857], ["Al", 0.1652, 0.2094, 0.9429], ["Al", 0.0644, 0.6755, 0.8045], ["Al", 0.516, 0.7241, 0.7592], ["Al", 0.739, 0.7373, 0.8573], ["Al", 0.6697, 0.1736, 0.9424], ["O", 0.0353, 0.3769, 0.8712], ["O", 0.4852, 0.2887, 0.8754], ["Al", 0.0752, 0.9894, 0.8577], ["O", 0.0695, 0.2751, 0.9202], ["Al", 0.5155, 0.3673, 0.6544], ["O", 0.624, 0.297, 0.9624], ["Al", 0.5, 0.8182, 0.9479], ["Al", 0.981, 0.3305, 0.9443], ["Al", 0.9665, 0.1924, 0.8878], ["Al", 0.9189, 0.4293, 0.8544], ["Al", 0.4577, 0.7969, 0.8773], ["O", 0.7556, 0.5626, 0.7305], ["O", 0.7072, 0.9902, 0.6952], ["O", 0.1456, 0.3379, 0.9677], ["O", 0.5994, 0.8068, 0.8541], ["Al", 0.6981, 0.3852, 0.7134], ["O", 0.9953, 0.4965, 0.9631], ["O", 0.6495, 0.3322, 0.6369], ["O", 0.3365, 0.424, 0.856], ["O", 0.6732, 0.8557, 0.6391], ["B", 0.2717, 0.5019, 0.6528], ["O", 0.8293, 0.6603, 0.637], ["Al", 0.7804, 0.0672, 0.7692], ["O", 0.8348, 0.3476, 0.7324], ["O", 0.7573, 0.7752, 0.9124], ["B", 0.9608, 0.7044, 0.8861], ["O", 0.1568, 0.8034, 0.6387], ["O", 0.9638, 0.4846, 0.6382], ["O", 0.0805, 0.8272, 0.874], ["O", 0.5044, 0.7907, 0.9123], ["O", 0.5278, 0.2784, 0.7412], ["O", 0.2368, 0.8361, 0.8187], ["O", 0.0191, 0.7489, 0.6863], ["O", 0.9506, 0.2118, 0.7793], ["Al", 0.6217, 0.5873, 0.7104], ["B", 0.7389, 0.2443, 0.8921], ["Al", 0.6767, 0.6506, 0.9405], ["O", 0.7756, 0.1601, 0.871], ["Al", 0.2036, 0.4745, 0.8531], ["O", 0.3443, 0.2071, 0.6408], ["O", 0.828, 0.1933, 0.9661], ["O", 0.2249, 0.2051, 0.7481], ["O", 0.0427, 0.9598, 0.82], ["O", 0.8513, 0.0345, 0.9104], ["Al", 0.8144, 0.928, 0.7184], ["Al", 0.7876, 0.3231, 0.659], ["Al", 0.3058, 0.2661, 0.8757], ["O", 0.3568, 0.7301, 0.7484], ["O", 0.7027, 0.8776, 0.7553], ["O", 0.4329, 0.3951, 0.7947], ["O", 0.4817, 0.6034, 0.7289], ["O", 0.6168, 0.4877, 0.9172], ["O", 0.2856, 0.6566, 0.8647], ["O", 0.3333, 0.2129, 0.9653], ["Al", 0.2071, 0.7714, 0.8571], ["O", 0.0324, 0.0276, 0.6398], ["O", 0.1384, 0.4441, 0.731], ["Al", 0.1758, 0.1254, 0.6638], ["O", 0.7635, 0.7604, 0.7021], ["Al", 0.7507, 0.1572, 0.7166], ["O", 0.9916, 0.9207, 0.7292], ["Al", 0.0965, 0.2536, 0.7302], ["Al", 0.6432, 0.8358, 0.8162], ["O", 0.2812, 0.0798, 0.8529], ["O", 0.8317, 0.659, 0.9629], ["O", 0.3155, 0.2734, 0.9164]]}, "structure_after_r2scan": {"lattice_angstrom": [[9.228, 5.328, 0.0], [-9.228, 5.328, 0.0], [0.0, 0.0, 45.497]], "sites_fractional": [["Si", 0.9926, 0.4962, 0.6018], ["Si", 0.1644, 0.8283, 0.6031], ["Si", 0.0039, 0.003, 0.6043], ["Si", 0.17, 0.3389, 0.6022], ["Si", 0.3291, 0.6601, 0.6019], ["Si", 0.3322, 0.1711, 0.6032], ["Si", 0.5008, 0.5033, 0.601], ["Si", 0.6658, 0.8336, 0.6032], ["Si", 0.4984, 0.9959, 0.6045], ["Si", 0.6617, 0.3317, 0.5998], ["Si", 0.8306, 0.6664, 0.6018], ["Si", 0.8297, 0.1661, 0.6032], ["C", 0.1628, 0.6625, 0.5886], ["C", 0.3323, 0.001, 0.5911], ["C", 0.1672, 0.1699, 0.5892], ["C", 0.3338, 0.4998, 0.587], ["C", 0.4961, 0.8303, 0.5891], ["C", 0.497, 0.3329, 0.5877], ["C", 0.6667, 0.6694, 0.5883], ["C", 0.8351, 0.0019, 0.59], ["C", 0.6639, 0.1644, 0.5887], ["C", 0.8293, 0.4984, 0.5873], ["C", 0.0005, 0.8346, 0.5893], ["C", 0.998, 0.3316, 0.5896], ["Si", 0.1657, 0.6657, 0.5472], ["Si", 0.3333, 0.0003, 0.548], ["Si", 0.1669, 0.1673, 0.5474], ["Si", 0.3336, 0.5, 0.5465], ["Si", 0.499, 0.8325, 0.5476], ["Si", 0.4989, 0.3329, 0.5466], ["Si", 0.6666, 0.6676, 0.5471], ["Si", 0.834, 0.0005, 0.5478], ["Si", 0.6661, 0.1656, 0.5471], ["Si", 0.8327, 0.4999, 0.5466], ["Si", 0.0001, 0.8339, 0.5476], ["Si", 0.9994, 0.3326, 0.5474], ["C", 0.1667, 0.5, 0.5333], ["C", 0.3333, 0.8333, 0.5333], ["C", 0.1667, 1.0, 0.5333], ["C", 0.3333, 0.3333, 0.5333], ["C", 0.5, 0.6667, 0.5333], ["C", 0.5, 0.1667, 0.5333], ["C", 0.6667, 0.5, 0.5333], ["C", 0.8333, 0.8333, 0.5333], ["C", 0.6667, 1.0, 0.5333], ["C", 0.8333, 0.3333, 0.5333], ["C", 0.0, 0.6667, 0.5333], ["C", 0.0, 0.1667, 0.5333], ["Si", 0.1667, 0.5, 0.4917], ["Si", 0.3333, 0.8333, 0.4917], ["Si", 0.1667, 1.0, 0.4917], ["Si", 0.3333, 0.3333, 0.4917], ["Si", 0.5, 0.6667, 0.4917], ["Si", 0.5, 0.1667, 0.4917], ["Si", 0.6667, 0.5, 0.4917], ["Si", 0.8333, 0.8333, 0.4917], ["Si", 0.6667, 1.0, 0.4917], ["Si", 0.8333, 0.3333, 0.4917], ["Si", 0.0, 0.6667, 0.4917], ["Si", 0.0, 0.1667, 0.4917], ["C", 0.1667, 0.6667, 0.4778], ["C", 0.3333, 0.0, 0.4778], ["C", 0.1667, 0.1667, 0.4778], ["C", 0.3333, 0.5, 0.4778], ["C", 0.5, 0.8333, 0.4778], ["C", 0.5, 0.3333, 0.4778], ["C", 0.6667, 0.6667, 0.4778], ["C", 0.8333, 0.0, 0.4778], ["C", 0.6667, 0.1667, 0.4778], ["C", 0.8333, 0.5, 0.4778], ["C", 0.0, 0.8333, 0.4778], ["C", 0.0, 0.3333, 0.4778], ["Si", 0.1667, 0.6667, 0.4363], ["Si", 0.3333, 0.0, 0.4363], ["Si", 0.1667, 0.1667, 0.4363], ["Si", 0.3333, 0.5, 0.4363], ["Si", 0.5, 0.8333, 0.4363], ["Si", 0.5, 0.3333, 0.4363], ["Si", 0.6667, 0.6667, 0.4363], ["Si", 0.8333, 0.0, 0.4363], ["Si", 0.6667, 0.1667, 0.4363], ["Si", 0.8333, 0.5, 0.4363], ["Si", 0.0, 0.8333, 0.4363], ["Si", 0.0, 0.3333, 0.4363], ["C", 1.0, 0.5, 0.4226], ["C", 0.1667, 0.8333, 0.4226], ["C", 0.0, 0.0, 0.4226], ["C", 0.1667, 0.3333, 0.4226], ["C", 0.3333, 0.6667, 0.4226], ["C", 0.3333, 0.1667, 0.4226], ["C", 0.5, 0.5, 0.4226], ["C", 0.6667, 0.8333, 0.4226], ["C", 0.5, 1.0, 0.4226], ["C", 0.6667, 0.3333, 0.4226], ["C", 0.8333, 0.6667, 0.4226], ["C", 0.8333, 0.1667, 0.4226], ["Si", 1.0, 0.5, 0.381], ["Si", 0.1667, 0.8333, 0.381], ["Si", 0.0, 0.0, 0.381], ["Si", 0.1667, 0.3333, 0.381], ["Si", 0.3333, 0.6667, 0.381], ["Si", 0.3333, 0.1667, 0.381], ["Si", 0.5, 0.5, 0.381], ["Si", 0.6667, 0.8333, 0.381], ["Si", 0.5, 1.0, 0.381], ["Si", 0.6667, 0.3333, 0.381], ["Si", 0.8333, 0.6667, 0.381], ["Si", 0.8333, 0.1667, 0.381], ["C", 0.1667, 0.6667, 0.3671], ["C", 0.3333, 0.0, 0.3671], ["C", 0.1667, 0.1667, 0.3671], ["C", 0.3333, 0.5, 0.3671], ["C", 0.5, 0.8333, 0.3671], ["C", 0.5, 0.3333, 0.3671], ["C", 0.6667, 0.6667, 0.3671], ["C", 0.8333, 0.0, 0.3671], ["C", 0.6667, 0.1667, 0.3671], ["C", 0.8333, 0.5, 0.3671], ["C", 0.0, 0.8333, 0.3671], ["C", 0.0, 0.3333, 0.3671], ["H", 0.1667, 0.6667, 0.3436], ["H", 0.3333, 0.0, 0.3436], ["H", 0.1667, 0.1667, 0.3436], ["H", 0.3333, 0.5, 0.3436], ["H", 0.5, 0.8333, 0.3436], ["H", 0.5, 0.3333, 0.3436], ["H", 0.6667, 0.6667, 0.3436], ["H", 0.8333, 0.0, 0.3436], ["H", 0.6667, 0.1667, 0.3436], ["H", 0.8333, 0.5, 0.3436], ["H", 0.0, 0.8333, 0.3436], ["H", 0.0, 0.3333, 0.3436], ["Si", 0.0012, 0.4972, 0.0007], ["Si", 0.1637, 0.8289, 0.9984], ["Si", 0.0097, 0.0082, 0.9973], ["Si", 0.1666, 0.3349, 0.0028], ["Si", 0.3341, 0.6677, 0.0002], ["Si", 0.3334, 0.1727, 0.0003], ["Si", 0.5031, 0.5005, 0.0003], ["Si", 0.6682, 0.828, 0.9999], ["Si", 0.5056, 0.9979, 0.999], ["Si", 0.6596, 0.3261, 0.9989], ["Si", 0.8351, 0.6666, 0.9998], ["Si", 0.8333, 0.1671, 0.0016], ["C", 0.1662, 0.6649, 0.0139], ["C", 0.335, 1.0, 0.0105], ["C", 0.1684, 0.1686, 0.0152], ["C", 0.3368, 0.5018, 0.0137], ["C", 0.5034, 0.8334, 0.014], ["C", 0.5018, 0.3342, 0.0143], ["C", 0.6697, 0.6651, 0.014], ["C", 0.8356, 0.999, 0.0119], ["C", 0.6654, 0.1652, 0.014], ["C", 0.8315, 0.4963, 0.0121], ["C", 0.0007, 0.8355, 0.0126], ["C", 0.9989, 0.3331, 0.0153], ["Si", 0.1663, 0.6662, 0.0553], ["Si", 0.3335, 0.9996, 0.0543], ["Si", 0.1667, 0.1664, 0.0558], ["Si", 0.3344, 0.5005, 0.0554], ["Si", 0.5008, 0.8337, 0.0553], ["Si", 0.5005, 0.3336, 0.0555], ["Si", 0.6674, 0.6665, 0.0555], ["Si", 0.834, 0.9994, 0.0546], ["Si", 0.6658, 0.1662, 0.0554], ["Si", 0.8325, 0.499, 0.0549], ["Si", 1.0, 0.8342, 0.0546], ["Si", 0.9996, 0.3336, 0.0561], ["C", 0.1667, 0.5, 0.0691], ["C", 0.3333, 0.8333, 0.0691], ["C", 0.1667, 1.0, 0.0691], ["C", 0.3333, 0.3333, 0.0691], ["C", 0.5, 0.6667, 0.0691], ["C", 0.5, 0.1667, 0.0691], ["C", 0.6667, 0.5, 0.0691], ["C", 0.8333, 0.8333, 0.0691], ["C", 0.6667, 1.0, 0.0691], ["C", 0.8333, 0.3333, 0.0691], ["C", 0.0, 0.6667, 0.0691], ["C", 0.0, 0.1667, 0.0691], ["Si", 0.1667, 0.5, 0.1107], ["Si", 0.3333, 0.8333, 0.1107], ["Si", 0.1667, 1.0, 0.1107], ["Si", 0.3333, 0.3333, 0.1107], ["Si", 0.5, 0.6667, 0.1107], ["Si", 0.5, 0.1667, 0.1107], ["Si", 0.6667, 0.5, 0.1107], ["Si", 0.8333, 0.8333, 0.1107], ["Si", 0.6667, 1.0, 0.1107], ["Si", 0.8333, 0.3333, 0.1107], ["Si", 0.0, 0.6667, 0.1107], ["Si", 0.0, 0.1667, 0.1107], ["C", 0.1667, 0.6667, 0.1245], ["C", 0.3333, 0.0, 0.1245], ["C", 0.1667, 0.1667, 0.1245], ["C", 0.3333, 0.5, 0.1245], ["C", 0.5, 0.8333, 0.1245], ["C", 0.5, 0.3333, 0.1245], ["C", 0.6667, 0.6667, 0.1245], ["C", 0.8333, 0.0, 0.1245], ["C", 0.6667, 0.1667, 0.1245], ["C", 0.8333, 0.5, 0.1245], ["C", 0.0, 0.8333, 0.1245], ["C", 0.0, 0.3333, 0.1245], ["Si", 0.1667, 0.6667, 0.166], ["Si", 0.3333, 0.0, 0.166], ["Si", 0.1667, 0.1667, 0.166], ["Si", 0.3333, 0.5, 0.166], ["Si", 0.5, 0.8333, 0.166], ["Si", 0.5, 0.3333, 0.166], ["Si", 0.6667, 0.6667, 0.166], ["Si", 0.8333, 0.0, 0.166], ["Si", 0.6667, 0.1667, 0.166], ["Si", 0.8333, 0.5, 0.166], ["Si", 0.0, 0.8333, 0.166], ["Si", 0.0, 0.3333, 0.166], ["C", 1.0, 0.5, 0.1797], ["C", 0.1667, 0.8333, 0.1797], ["C", 0.0, 0.0, 0.1797], ["C", 0.1667, 0.3333, 0.1797], ["C", 0.3333, 0.6667, 0.1797], ["C", 0.3333, 0.1667, 0.1797], ["C", 0.5, 0.5, 0.1797], ["C", 0.6667, 0.8333, 0.1797], ["C", 0.5, 1.0, 0.1797], ["C", 0.6667, 0.3333, 0.1797], ["C", 0.8333, 0.6667, 0.1797], ["C", 0.8333, 0.1667, 0.1797], ["Si", 1.0, 0.5, 0.2214], ["Si", 0.1667, 0.8333, 0.2214], ["Si", 0.0, 0.0, 0.2214], ["Si", 0.1667, 0.3333, 0.2214], ["Si", 0.3333, 0.6667, 0.2214], ["Si", 0.3333, 0.1667, 0.2214], ["Si", 0.5, 0.5, 0.2214], ["Si", 0.6667, 0.8333, 0.2214], ["Si", 0.5, 1.0, 0.2214], ["Si", 0.6667, 0.3333, 0.2214], ["Si", 0.8333, 0.6667, 0.2214], ["Si", 0.8333, 0.1667, 0.2214], ["C", 0.1667, 0.6667, 0.2352], ["C", 0.3333, 0.0, 0.2352], ["C", 0.1667, 0.1667, 0.2352], ["C", 0.3333, 0.5, 0.2352], ["C", 0.5, 0.8333, 0.2352], ["C", 0.5, 0.3333, 0.2352], ["C", 0.6667, 0.6667, 0.2352], ["C", 0.8333, 0.0, 0.2352], ["C", 0.6667, 0.1667, 0.2352], ["C", 0.8333, 0.5, 0.2352], ["C", 0.0, 0.8333, 0.2352], ["C", 0.0, 0.3333, 0.2352], ["H", 0.1667, 0.6667, 0.2587], ["H", 0.3333, 0.0, 0.2587], ["H", 0.1667, 0.1667, 0.2587], ["H", 0.3333, 0.5, 0.2587], ["H", 0.5, 0.8333, 0.2587], ["H", 0.5, 0.3333, 0.2587], ["H", 0.6667, 0.6667, 0.2587], ["H", 0.8333, 0.0, 0.2587], ["H", 0.6667, 0.1667, 0.2587], ["H", 0.8333, 0.5, 0.2587], ["H", 0.0, 0.8333, 0.2587], ["H", 0.0, 0.3333, 0.2587], ["O", 0.8948, 0.8972, 0.8712], ["O", 0.1855, 0.4328, 0.8151], ["O", 0.838, 0.6303, 0.8729], ["O", 0.6676, 0.2, 0.6895], ["Al", 0.2019, 0.832, 0.6752], ["O", 0.8051, 0.1676, 0.6407], ["Al", 0.0011, 0.4777, 0.743], ["O", 0.2305, 0.0056, 0.6855], ["O", 0.7682, 0.3614, 0.8746], ["O", 0.525, 0.5037, 0.9638], ["Al", 0.7204, 0.131, 0.833], ["O", 0.1194, 0.1457, 0.8731], ["Al", 0.1761, 0.039, 0.7217], ["O", 0.5007, 0.4956, 0.6364], ["B", 0.8381, 0.9002, 0.8994], ["O", 0.9541, 0.7211, 0.795], ["O", 0.3131, 0.6269, 0.6374], ["O", 0.6129, 0.5428, 0.8492], ["Al", 0.3563, 0.0183, 0.8193], ["Al", 0.6585, 0.9835, 0.6573], ["O", 0.3843, 0.8983, 0.8743], ["O", 0.5999, 0.1393, 0.904], ["O", 0.1895, 0.3635, 0.6384], ["O", 0.8258, 0.4581, 0.6825], ["O", 0.1386, 0.8005, 0.9634], ["O", 0.0453, 0.591, 0.8411], ["B", 0.9392, 0.8216, 0.8099], ["O", 0.9938, 0.6353, 0.9101], ["Al", 0.4821, 0.3435, 0.9402], ["O", 0.0289, 0.5067, 0.7817], ["Al", 0.4811, 0.0851, 0.7519], ["O", 0.0434, 0.0406, 0.9625], ["Al", 0.9251, 0.6049, 0.6591], ["O", 0.3029, 0.9632, 0.7374], ["O", 0.716, 0.0054, 0.8063], ["Al", 0.4659, 0.094, 0.8728], ["O", 0.6381, 0.0699, 0.75], ["O", 0.276, 0.742, 0.6971], ["O", 0.8338, 0.2829, 0.9186], ["O", 0.7972, 0.7856, 0.8192], ["O", 0.1321, 0.1666, 0.699], ["Al", 0.6569, 0.4497, 0.8786], ["O", 0.5143, 0.6685, 0.7987], ["O", 0.8912, 0.1022, 0.7294], ["O", 0.3451, 0.6858, 0.9651], ["O", 0.5403, 0.0932, 0.8365], ["O", 0.3064, 0.501, 0.6809], ["Al", 0.3104, 0.5811, 0.714], ["O", 0.8639, 0.3012, 0.8216], ["Al", 0.4678, 0.4926, 0.8227], ["Al", 0.996, 0.6512, 0.9471], ["Al", 0.9173, 0.7137, 0.7193], ["O", 0.5117, 0.9909, 0.6402], ["O", 0.6491, 0.7953, 0.9637], ["Al", 0.0215, 0.3517, 0.7982], ["O", 0.5566, 0.4067, 0.6909], ["O", 0.0562, 0.6654, 0.7377], ["Al", 0.2464, 0.7799, 0.7333], ["O", 0.5404, 0.9953, 0.9618], ["Al", 0.3969, 0.2589, 0.7676], ["O", 0.4035, 0.1047, 0.7857], ["Al", 0.1722, 0.2067, 0.9431], ["Al", 0.0718, 0.661, 0.8039], ["Al", 0.5155, 0.7085, 0.7595], ["Al", 0.7466, 0.7256, 0.8582], ["Al", 0.6747, 0.1702, 0.9421], ["O", 0.0465, 0.3641, 0.8701], ["O", 0.4935, 0.2757, 0.8758], ["Al", 0.0867, 0.9782, 0.8573], ["O", 0.0749, 0.2686, 0.92], ["Al", 0.5105, 0.3591, 0.6544], ["O", 0.6251, 0.2922, 0.962], ["Al", 0.5018, 0.8134, 0.9475], ["Al", 0.9867, 0.3251, 0.9442], ["Al", 0.9785, 0.1826, 0.8876], ["Al", 0.9279, 0.4134, 0.8533], ["Al", 0.4665, 0.7852, 0.8767], ["O", 0.7532, 0.5462, 0.7307], ["O", 0.7041, 0.9753, 0.6943], ["O", 0.148, 0.335, 0.9674], ["O", 0.6106, 0.7982, 0.8538], ["Al", 0.6942, 0.3683, 0.7136], ["O", 0.9971, 0.4916, 0.963], ["O", 0.6453, 0.3249, 0.6368], ["O", 0.3448, 0.4097, 0.8549], ["O", 0.6709, 0.8495, 0.6384], ["B", 0.2742, 0.4993, 0.6525], ["O", 0.8287, 0.6554, 0.6369], ["Al", 0.788, 0.0536, 0.7677], ["O", 0.8351, 0.332, 0.7316], ["O", 0.7546, 0.7624, 0.91], ["B", 0.9708, 0.6937, 0.8858], ["O", 0.1616, 0.804, 0.6383], ["O", 0.9596, 0.4782, 0.6378], ["O", 0.0903, 0.8144, 0.873], ["O", 0.5054, 0.7778, 0.9122], ["O", 0.5278, 0.2608, 0.7408], ["O", 0.2453, 0.8218, 0.818], ["O", 0.0167, 0.7326, 0.6862], ["O", 0.9682, 0.2041, 0.7757], ["Al", 0.619, 0.5709, 0.7108], ["B", 0.7484, 0.233, 0.8916], ["Al", 0.6791, 0.6453, 0.9398], ["O", 0.7884, 0.15, 0.8707], ["Al", 0.2141, 0.4622, 0.8518], ["O", 0.34, 0.1999, 0.6409], ["O", 0.8312, 0.1898, 0.9658], ["O", 0.2251, 0.1878, 0.7492], ["O", 0.0507, 0.9478, 0.8198], ["O", 0.8626, 0.0247, 0.91], ["Al", 0.8101, 0.9099, 0.7174], ["Al", 0.7805, 0.3102, 0.6588], ["Al", 0.3162, 0.257, 0.876], ["O", 0.3563, 0.7146, 0.7485], ["O", 0.7017, 0.8605, 0.755], ["O", 0.4448, 0.3833, 0.7942], ["O", 0.4797, 0.5859, 0.7296], ["O", 0.6235, 0.48, 0.917], ["O", 0.2969, 0.6445, 0.8633], ["O", 0.3356, 0.211, 0.9653], ["Al", 0.2158, 0.7572, 0.8563], ["O", 0.0323, 0.0232, 0.6396], ["O", 0.1378, 0.4287, 0.731], ["Al", 0.172, 0.1128, 0.6648], ["O", 0.7598, 0.7425, 0.7015], ["Al", 0.7482, 0.141, 0.7159], ["O", 0.9882, 0.9036, 0.7291], ["Al", 0.09, 0.2347, 0.7335], ["Al", 0.6551, 0.8234, 0.8156], ["O", 0.2913, 0.0671, 0.8522], ["O", 0.8343, 0.6568, 0.9623], ["O", 0.3228, 0.2704, 0.9164]]}, "definitions": "The barrier for holes is the channel's valence edge less the insulator's, and that for electrons is the insulator's conduction edge less the channel's. By our own rule, the glass's valence edge passes over one filled level for every 20 anions, which in oxides usually puts it 0.2 to 0.7 eV under the highest, and with nitrogen can put it further. Its conduction edge passes over up to as many empty levels that are spread over fewer than ten atoms.", "run_times": ["r²SCAN and HSE06 on the channel's crystal (8 atoms): 8 s on 16 vCPUs (Intel Xeon).", "melt, quench and vibrations of the glass with PET-MAD, 6 runs (125 atoms): 1,231 to 2,042 s each on 4 vCPUs (AMD EPYC, Intel Xeon).", "r²SCAN relaxation of the glass in the DFT code, 6 runs (125 atoms): 107 to 1,003 s each on 16 vCPUs (AMD EPYC, Intel Xeon).", "levels of the glass in the DFT code, once with HSE06 and twice with dielectric-dependent PBE0, 6 runs (125 atoms): 132 to 288 s each on 16 vCPUs (AMD EPYC, Intel Xeon).", "melt and quench of the insulator on the channel with PET-MAD, 10 runs (300 atoms): 664 to 3,143 s each on 16 vCPUs (AMD EPYC, Intel Xeon).", "r²SCAN relaxation of the stack in the DFT code, 10 runs (396 atoms): 184 to 612 s each on 16 vCPUs (Intel Xeon)."]}